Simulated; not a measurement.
{"formula": "Sr2SnMoO6", "space_group": "P2_1/c", "property": "Bader charges", "method": {"name": "r²SCAN, with Bader's analysis of the density", "program": "our DFT code", "known_error": "In our tests on over 100 crystals, our DFT code's and VASP's mean charges of an element differed by 0.01 e in the median, and by about 0.3 e at most, in perchlorates, where our DFT code's match a calculation with all the electrons."}, "notes": ["A Bader charge is not an oxidation state: in a salt it's usually smaller, and in an alloy it also counts how the atoms share the space.", "Our own script averages the atoms' charges, and gives any maximum of the density on a bond between two like atoms of a non-metal or metalloid to those atoms.", "The values leave out spin–orbit coupling.", "The remaining notes are on the crystal's structure and ground state.", "r²SCAN can choose the wrong magnetic order, or give one to a crystal that really has none."], "caution": "The crystal's structure or ground state is in some doubt; see the notes after the results.", "structure": {"cell": {"a": 5.68, "b": 5.662, "c": 9.911, "beta": 124.86}, "sites": [["Sr", "4e", 0.2544, 0.0223, 0.7501], ["Sn", "2a", 0, 0, 0], ["Mo", "2d", 0.5, 0, 0.5], ["O", "4e", 0.1793, 0.0136, 0.2466], ["O", "4e", 0.2651, 0.7207, 0.037], ["O", "4e", 0.3166, 0.2264, 0.0352]], "relaxed_in": "r²SCAN", "starting_structure": "a calculated one from the Alexandria database"}, "values": {"mean_charges_e": {"Sr": 1.62, "Sn": 2.56, "Mo": 2.29, "O": -1.35}, "mean_basin_volumes_Å3": {"Sr": 15.9, "Sn": 9.6, "Mo": 10.5, "O": 13.2}}, "ground_state": {"method": "r²SCAN", "program": "our DFT code", "energy_above_hull_meV_per_atom": 83, "magnetic_order": "ferromagnetic", "kind_of_order_is_decided_in_this_method": false}, "notes_on_the_results": {"notes": ["The remaining notes are on the crystal's structure and ground state.", "The magnetic order is undecided, since the lowest states are too close to rank with confidence.", "The gap depends on the order: in r²SCAN and on the same k-points, another state, with opposed spins and no net moment, has a gap of 0.39 eV.", "Without a U, the gap in r²SCAN of a compound with moments on an open d shell can be several times too narrow."]}, "run_times": {"this_property": ["Our DFT code, r²SCAN single point with Bader charges (20 atoms, 360 k-points, spin-polarised): 64 s on 16 vCPUs (AMD EPYC)."]}}